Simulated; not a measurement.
{"step": "CH2NC* + O* → CHNC* + OH*", "face": "Co(0001)", "about": "Part of a network of reactions for the thermal atomic layer deposition of Co on itself. The slab was cut from the crystal at rev-vdW-DF2's lattice (a = 2.478, c = 4.003 Å), and is 6.0 Å thick, with its lowest 50% of atoms held. It's a magnet in rev-vdW-DF2, with up to 1.7 μB on an atom, and the learned potentials that proposed its structures take no spin. In rev-vdW-DF2's tests of this slab with Cl, CO and an adatom, a finer k-mesh than the energies' moved an energy of adsorption by up to 0.02 eV (1.2%), a wider cell (where the site was the same) by 0.01 eV (0.7%), and more held layers by 0.02 eV (0.9%), where the percentages are of those energies' mean size. r²SCAN+rVV10 makes the clean slab a stronger magnet than rev-vdW-DF2 does (1.80 μB an atom against 1.67), and can stand apart on it: counted from CH₄ and H₂, it puts a C atom 0.67 eV higher, against at most 0.13 on the pure metals without spin.", "method": "Plane-wave PAW DFT in our DFT code. rev-vdW-DF2 made the structures and vibrations, from starts that learned potentials proposed, and r²SCAN+rVV10, optB88-vdW and RPBE are single points on those structures. optB88-vdW is close kin to rev-vdW-DF2, so their agreement shows little, and RPBE has no dispersion, so it binds large fragments too weakly. A star marks what is adsorbed. Each fragment is alone in its cell on a clean face, where a film that grows is crowded and rough. Energies are electronic, with no zero-point energy unless they say so. The slab is Co64, with its lowest 32 atoms held, in a cell of 0.85 nm² by 22.5 Å, with a dipole correction. Its k-mesh is 2×2 shifted for structures and 3×3 shifted for energies, which are extrapolated from a Gaussian smearing of 0.2 eV. Each energy had a search for lower electronic states. rev-vdW-DF2's also tested for a magnet, and the other methods have spin only where it found one. Wavenumbers are with the slab held still, so by the reduced mass the stretch of a bond to one of its atoms is too low, by up to about half where that atom is much the lighter. Reactants and products are each at their lowest found, and apart, from runs that aren't among those timed here. Atoms count as bonded within 1.22 times the sum of their covalent radii plus 0.1 Å, and hollows of different stacking aren't told apart.", "search": "The learned potential PET-MAD began 18 scans and 40 guesses with the bonds half made, and refined the lowest, which it also tried at 24 other places. Another learned potential climbed from 32 copies of the lowest tops. DFT tried 4 of the lowest paths, and a lower one may exist. Moves between sites and conformers are taken to be faster than the step. One calculator jumped between all these structures, which is the likely cause of any warning on its trajectory's energy.", "known_errors": ["Against 15 barriers of small molecules on Ru, Rh, Ir and NiAl, derived from measurements (three are those of functionals that match molecular beams, one of them RPBE), the mean absolute error was 0.41 eV (46% of the mean size) in rev-vdW-DF2, 0.50 (55%) in r²SCAN+rVV10, 0.35 (39%) in optB88-vdW and 0.16 (18%) in RPBE. On average rev-vdW-DF2 put the 7 from the gas 0.56 eV (77%) too low, the 5 splittings on the surface 0.29 eV (31%) too low and the 3 recombinations 0.28 eV (22%) too high. In rev-vdW-DF2, 29 differences between them of over 0.2 eV (0.87 on average) were 58% off, and 86% had the right sign. So rev-vdW-DF2 missed our pass mark (0.2 eV and 25%, with differences under 50% off and 85% right in sign). RPBE met it. Trends between faces are barely tested. No measured case had a halogen, a precursor or a large ligand, or was on Mo or a silicide.", "A random 162 steps were searched again on PET-MAD alone, about three times as hard and from another seed. In rev-vdW-DF2 its top was over 0.1 eV lower (about 14% of a typical barrier) in 24, and that much higher in 11. Only 10 of the lower ones were converged saddles that lead to the products, and those were at most 0.5 eV lower.", "As a test of the program alone, VASP made r²SCAN+rVV10 single points on the same structures for 1099 steps of smaller fragments without spin. Its barriers differed from our DFT code's by a mean 0.004 eV (0.6% of their mean size), and by at most 0.03."], "outcome": "The top is a saddle that was converged on DFT's forces, with a negative curvature along its mode. DFT relaxations from its two sides gave the structures before and after it. Those could stop at 0.05 eV/Å, so either may be a shelf and no true minimum.", "top_above_the_reactants_eV": {"rev-vdW-DF2": 1.28, "r²SCAN+rVV10": 1.01, "optB88-vdW": 1.39, "RPBE": 1.49, "range": "0.48 eV, 37% of their mean size (0.38 eV without RPBE)"}, "reaction_energy_eV": {"rev-vdW-DF2": 0.31, "r²SCAN+rVV10": 0.11, "optB88-vdW": 0.4, "RPBE": 0.57, "range": "0.46 eV, 132% of their mean size (0.29 eV without RPBE)", "signs": "agree"}, "rates": {"about": "By transition-state theory, at kT/h over the highest in free energy of the top and the two sides, with no tunnelling, diffusion or count of equivalent paths. Where two fragments meet, a constant is per site, and is to be multiplied by both coverages. The adsorbate's atoms vibrate harmonically on a rigid slab, with imaginary modes and those under 50 cm⁻¹ raised to that, which understates the entropy of what is loosely bound.", "°C": [200, 300, 400], "forward": {"rev-vdW-DF2_zero_point_change_to_the_top_eV": -0.18, "rev-vdW-DF2_prefactor_over_the_top_at_300_°C_per_s": "2.9e+12", "log10_rate_constant_per_s": {"rev-vdW-DF2": [0.8, 2.9, 4.3], "r²SCAN+rVV10": [3.6, 5.2, 6.3], "optB88-vdW": [-0.4, 1.9, 3.5], "RPBE": [-1.5, 1.0, 2.7], "range": [5.1, 4.2, 3.6], "range_without_RPBE": [4.0, 3.3, 2.8]}}, "backward": {"rev-vdW-DF2_zero_point_change_to_the_top_eV": -0.11, "rev-vdW-DF2_prefactor_over_the_top_at_300_°C_per_s": "5.2e+12", "log10_rate_constant_per_s": {"rev-vdW-DF2": [3.7, 5.2, 6.4], "r²SCAN+rVV10": [4.3, 5.8, 6.8], "optB88-vdW": [3.3, 5.0, 6.1], "RPBE": [4.1, 5.6, 6.6], "range": [1.0, 0.8, 0.7], "range_without_RPBE": [1.0, 0.8, 0.7]}}}, "in_rev-vdW-DF2": {"apart": {"CH2NC*": "C to 3 Co; N to 1 Co", "O*": "O to 3 Co", "CHNC*": "C to 3 Co (×2); N to 1 Co", "OH*": "O to 3 Co"}, "along_the_path": {"before": {"eV_against_the_top_on_the_structures_mesh": -0.96, "parting_C3–H5_Å": 1.1, "forming_H5–O6_Å": 2.36, "bonded": "C to 3 Co; N to 1 Co; C to 1 Co; O to 3 Co"}, "top": {"eV_against_the_top_on_the_structures_mesh": 0.0, "parting_C3–H5_Å": 1.49, "forming_H5–O6_Å": 1.25, "bonded": "C to 3 Co; N to 1 Co; C to 2 Co; H to 1 Co; O to 3 Co"}, "after": {"eV_against_the_top_on_the_structures_mesh": -0.78, "parting_C3–H5_Å": 3.03, "forming_H5–O6_Å": 0.97, "bonded": "C to 3 Co (×2); N to 1 Co; O to 3 Co"}}, "at_the_top": {"bonds_to_the_slab_Å": {"C1–Co(s)": [1.86, 1.89, 2.0], "N2–Co(s)": [2.1], "C3–Co(s)": [2.06, 2.16], "H5–Co(s)": [1.8], "O6–Co(s)": [1.9, 1.92, 2.1]}, "own_bonds_Å": {"C1–N2": 1.31, "N2–C3": 1.4, "C3–H4": 1.1, "H5–O6": 1.25}, "bader_charge_e": -1.55, "bader_charges_e": {"C1": 0.11, "N2": -1.1, "C3": -0.01, "H4": 0.06, "H5": 0.39, "O6": -0.99}, "work_function_eV": {"clean": 5.21, "with_it": 5.21}, "d_band_centre_of_the_bonded_atoms_when_clean_eV": -1.39, "moment_of_the_cell_μB": {"clean": 106.89, "with_it": 105.47}, "largest_move_of_a_slab_atom_Å": 0.13, "wavenumbers_cm-1": "1553i 175 228 275 315 328 349 407 436 469 523 759 984 1104 1161 1297 1403 2966", "structure_Å": "C1 0.00 0.00 1.28; N2 -1.01 0.25 2.07; C3 -2.28 -0.21 1.74; H4 -3.06 0.19 2.41; H5 -2.39 -1.70 1.75; O6 -2.50 -2.89 1.36; Co(s) -1.37 0.85 0.09; Co(s) 0.06 -1.38 -0.01; Co(s) 1.21 0.78 0.10; Co(s) -2.57 -1.29 0.01; Co(s) -3.80 -3.50 0.09; Co(s) -1.23 -3.50 0.08"}}, "run_times": ["a search for a fragment's poses with the learned potential PET-MAD (69 atoms): 320 s on 16 vCPUs (AMD EPYC).", "a search for a step's saddles with the learned potential PET-MAD (70 atoms): 1,121 s on 16 vCPUs (Intel Xeon).", "rev-vdW-DF2 search for a saddle and its ends in our DFT code, with the learned potential PET-MAD choosing the steps, 2 runs (70 atoms): 760 to 1,590 s each on 16 vCPUs (AMD EPYC, Intel Xeon).", "rev-vdW-DF2 relaxation of a slab in our DFT code (64 atoms): 82 s on 16 vCPUs (Intel Xeon).", "rev-vdW-DF2 single point on a slab in our DFT code, with a search for lower electronic states, 3 runs (64 to 70 atoms): 137 to 294 s each on 16 vCPUs (AMD EPYC, Intel Xeon).", "r²SCAN+rVV10 single point on a slab in our DFT code, with a search for lower electronic states, 2 runs (64 to 70 atoms): 241 to 265 s each on 16 vCPUs (AMD EPYC).", "optB88-vdW single point on a slab in our DFT code, with a search for lower electronic states, 2 runs (64 to 70 atoms): 239 to 277 s each on 16 vCPUs (Intel Xeon).", "RPBE single point on a slab in our DFT code, with a search for lower electronic states, 2 runs (64 to 70 atoms): 124 to 145 s each on 16 vCPUs (AMD EPYC).", "searches for saddles and their ends with a learned potential, and not DFT (70 atoms): 5 s on one shared H100.", "rev-vdW-DF2 force constants of an adsorbate by finite differences in our DFT code (70 atoms): 2,740 s on 16 vCPUs (Intel Xeon)."]}